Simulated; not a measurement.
{"formula": "Na2B8O13", "space_group": "P2_1/c", "property": "relaxed structure and ground state", "method": {"name": "r²SCAN", "program": "VASP 6.6.1", "in_general": "The crystal is relaxed with density functional theory in VASP, a plane-wave PAW code, using r²SCAN, a meta-GGA functional, with spin. DFT starts from a learned potential's guess (PET-MAD or PET-OMat) where that lies near the starting structure, and from the starting structure too where the guess goes far. A few collinear magnetic orders are tried wherever a moment survives, and the relaxation keeps the starting symmetry unless such an order lowers it. All this is at 0 K, for perfectly ordered crystals, without zero-point energy, spin–orbit coupling, a Hubbard U or long-range dispersion forces. VASP gives the energies, forces and stresses, and our own optimiser moves the atoms and the cell, with the stress corrected for the finite cutoff."}, "structure": {"cell": {"a": 8.364, "b": 17.773, "c": 6.496, "beta": 97.14}, "sites": [["Na", "4e", 0.0253, 0.1358, 0.4041], ["Na", "4e", 0.4265, 0.6004, 0.4555], ["B", "4e", 0.026, 0.6724, 0.5175], ["B", "4e", 0.1847, 0.0818, 0.9283], ["B", "4e", 0.1958, 0.0119, 0.5827], ["B", "4e", 0.2279, 0.2173, 0.9111], ["B", "4e", 0.26, 0.5057, 0.7336], ["B", "4e", 0.2632, 0.7459, 0.9648], ["B", "4e", 0.3152, 0.6084, 0.9889], ["B", "4e", 0.4697, 0.2015, 0.4413], ["O", "4e", 0.0356, 0.1033, 0.0154], ["O", "4e", 0.0627, 0.2297, 0.9068], ["O", "4e", 0.1403, 0.0628, 0.71], ["O", "4e", 0.1733, 0.6891, 0.4546], ["O", "4e", 0.187, 0.035, 0.3768], ["O", "4e", 0.2044, 0.6757, 0.9591], ["O", "4e", 0.2481, 0.5586, 0.1359], ["O", "4e", 0.274, 0.0216, 0.0417], ["O", "4e", 0.2939, 0.149, 0.9323], ["O", "4e", 0.3091, 0.2163, 0.3926], ["O", "4e", 0.3282, 0.5737, 0.7887], ["O", "4e", 0.4277, 0.7407, 0.4819], ["O", "4e", 0.4744, 0.6321, 0.087]], "relaxed_in": "r²SCAN", "starting_structure": "a measured one from the Crystallography Open Database", "before_relaxation": {"space_group": "P2_1/c", "cell": {"a": 8.429, "b": 17.796, "c": 6.542, "beta": 96.49}, "sites": [["Na", "4e", 0.0367, 0.1374, 0.4181], ["Na", "4e", 0.4234, 0.5994, 0.459], ["B", "4e", 0.0231, 0.6733, 0.5148], ["B", "4e", 0.1859, 0.0818, 0.9384], ["B", "4e", 0.199, 0.0115, 0.5938], ["B", "4e", 0.2327, 0.216, 0.9183], ["B", "4e", 0.2561, 0.5058, 0.7429], ["B", "4e", 0.2626, 0.7448, 0.9731], ["B", "4e", 0.3181, 0.6079, 0.9918], ["B", "4e", 0.4724, 0.2023, 0.4463], ["O", "4e", 0.0363, 0.1046, 0.0232], ["O", "4e", 0.0693, 0.2287, 0.9068], ["O", "4e", 0.1474, 0.0622, 0.7236], ["O", "4e", 0.171, 0.691, 0.4608], ["O", "4e", 0.1824, 0.0334, 0.3888], ["O", "4e", 0.2062, 0.6745, 0.969], ["O", "4e", 0.2563, 0.5578, 0.1435], ["O", "4e", 0.2702, 0.0218, 0.0526], ["O", "4e", 0.2964, 0.148, 0.9417], ["O", "4e", 0.3143, 0.2179, 0.403], ["O", "4e", 0.3257, 0.573, 0.7921], ["O", "4e", 0.4237, 0.7405, 0.4891], ["O", "4e", 0.4761, 0.6324, 0.0766]]}}, "values": {"volume_Å3_per_atom": 10.42, "density_g_per_cm3": 2.36, "formation_energy_eV_per_atom": -2.563, "cohesive_energy_eV_per_atom": 6.39, "band_gap_eV": 6.2, "least_direct_gap_eV": 6.2, "magnetic_order": "none"}, "measured": ["The calculation began from the structure of COD 8103738 (Zeitschrift fuer Kristallographie (149,1979-) 217 444 2002)."], "notes_on_the_results": {"notes": ["Relaxed Na₂B₈O₁₃: space group P2_1/c, 92 atoms in the primitive cell, 10.42 Å³ per atom, 2.36 g/cm³", "Neighbours: Na1 has 8 O at 2.27 to 2.85 Å. Na2 has 8 O at 2.46 to 2.87 Å. B1, B3, B4, B5, B6 and B8 have 3 O at 1.33 to 1.40 Å. B2 and B7 have 4 O at 1.45 to 1.51 Å. O1, O2, O3, O11, O12 and O13 have 2 B at 1.34 to 1.48 Å (117 to 133° apart) and 1 Na at 2.41 to 2.60 Å. O4, O7 and O8 have 2 B at 1.36 to 1.46 Å (122 to 132° apart) and 2 Na at 2.51 to 2.87 Å. O5 has 2 B at 1.38 and 1.39 Å (121° apart) and 1 Na at 2.27 Å. O6 and O9 have 2 B (1 at 1.33 to 1.34 and 1 at 1.50 to 1.51 Å) (119 to 121° apart) and 1 Na at 2.32 to 2.51 Å. O10 has 2 B at 1.37 Å (129° apart) and 1 Na at 2.78 Å. The shortest Na–B distance is 2.80 Å and Na–Na 3.79 Å.", "Formation energy: −2.563 eV per atom, from bcc Na (space group Im-3m), α-rhombohedral B (space group R-3m) and O₂ molecules.", "Cohesive energy: 6.39 eV per atom, from free atoms. The elements' own are Na 1.08, B 6.16, O 2.81.", "Magnetism: no moments survive from a start with parallel spins.", "Band gap (r²SCAN): 6.20 eV, direct, at Γ."]}, "run_times": {"this_calculation": ["The learned potential PET-MAD, first guess at the structure, which DFT may not use (92 atoms): 47 s on 4 vCPUs (AMD EPYC).", "VASP, r²SCAN single point, 2 runs (92 atoms): 20 min (6 k-points, spin-polarised, light settings) and 26 min (24 k-points) on 16 vCPUs (AMD EPYC).", "The learned potential PET-OMat, finite-difference Hessian to precondition DFT's relaxation (92 atoms): 58 s on 4 vCPUs (AMD EPYC).", "VASP, r²SCAN relaxation (92 atoms, 6 k-points, 5 steps): 62 min on 16 vCPUs (AMD EPYC).", "VASP, r²SCAN single point with band energies (92 atoms, 12 k-points, bands at 47 k-points): 81 min on 16 vCPUs (AMD EPYC).", "Together these used 51 vCPU-hours."]}}